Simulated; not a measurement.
{"step": "OH* → H* + O*", "covered_by": "C*, 8 in the cell, or 7.5 a nm²", "face": "Rh(211)", "about": "Part of a network of reactions for the thermal atomic layer deposition of Rh on itself. The slab was cut from the crystal at rev-vdW-DF2's lattice (a = 3.811 Å), and is 8.4 Å thick, with its lowest 50% of atoms held. It has (111) terraces three atoms wide, between (100) steps. In rev-vdW-DF2's tests of this slab with Cl, CO and an adatom, a finer k-mesh than the energies' moved an energy of adsorption by up to 0.02 eV (1.3%), a wider cell (where the site was the same) by 0.006 eV (0.4%), and more held layers by 0.03 eV (1.7%), where the percentages are of those energies' mean size. The clean slab has no moment in rev-vdW-DF2, but r²SCAN+rVV10 has a magnetic state that is 2 meV an atom lower, which isn't used.", "method": "Plane-wave PAW DFT in our DFT code. rev-vdW-DF2 made the structures and vibrations, from starts that learned potentials proposed, and r²SCAN+rVV10, optB88-vdW and RPBE are single points on those structures. optB88-vdW is close kin to rev-vdW-DF2, so their agreement shows little. RPBE has no dispersion, so it binds large fragments too weakly, to the slab and to each other. A star marks what is adsorbed. Energies are electronic, with no zero-point energy unless they say so. PET-MAD ran with D3 dispersion. The slab is Rh72, with its lowest 36 atoms held, in a cell of 1.07 nm² by 25 Å, with a dipole correction. Its k-mesh is 2×2 shifted for structures and 3×3 for energies, which are extrapolated from a Gaussian smearing of 0.2 eV. Each energy had a search for lower electronic states. rev-vdW-DF2's also tested for a magnet, and the other methods have spin only where it found one. In a bond or a structure the slab's atoms are marked (s) and the layer's (l), and z is from the slab's highest atom under the layer alone. Atoms count as bonded within 1.22 times the sum of their covalent radii plus 0.1 Å, and hollows of different stacking aren't told apart. Wavenumbers are with the slab held still, so by the reduced mass the stretch of a bond to one of its atoms is too low, by up to about half where that atom is much the lighter. The layer is held still too, so the stretch of a heavy atom's bond to one of its light atoms can be several times too low. The layer's copies are spectators, and whatever the equation names is added to them. Every structure has that same count, which stay whole on the slab but are arranged anew, and its energy is taken against the layer alone, as its own search arranged it, which needn't be the lowest way. What is added can squeeze the spectators into the rest of a small cell, which can cost more than on a wide face at this coverage. Only a metal atom that is added, bare or in a complex, may bond to spectators, and not if one of its ligands is their like. Any other bond to one counts as another species, and so as another step. Whether such a layer would form, or last at a process's temperature, isn't tested here. Each reactant and product is at its lowest found, in a cell of its own with the whole layer.", "the_layer_alone_in_rev-vdW-DF2": {"copies_by_their_bonds": {"C to 5 Rh": 4, "C to 3 Rh": 2, "C to 6 Rh": 1, "C to 4 Rh": 1}, "copies_under_a_slab_atom": 5, "it_rebuilds_the_face": "It moves atoms of the slab by up to about 1.4 Å."}, "search": "The learned potential PET-MAD began 18 scans and 40 guesses with the bonds half made, tried tops in 64 further arrangements of the spectators, and refined the lowest. DFT tried 3 of its lowest paths, and a lower one may exist. Moves between sites, of the spectators too, are taken to be faster than the step.", "known_errors": ["Against 15 barriers of small molecules on Ru, Rh, Ir and NiAl, derived from measurements (three are those of functionals that match molecular beams, one of them RPBE), the mean absolute error was 0.41 eV (46% of the mean size) in rev-vdW-DF2, 0.50 (55%) in r²SCAN+rVV10, 0.35 (39%) in optB88-vdW and 0.16 (18%) in RPBE. On average rev-vdW-DF2 put the 7 from the gas 0.56 eV (77%) too low, the 5 splittings on the surface 0.29 eV (31%) too low and the 3 recombinations 0.28 eV (22%) too high. In rev-vdW-DF2, 29 differences between them of over 0.2 eV (0.87 on average) were 58% off, and 86% had the right sign. So rev-vdW-DF2 missed our pass mark (0.2 eV and 25%, with differences under 50% off and 85% right in sign). RPBE met it. Trends between faces are barely tested. No measured case had a halogen, a precursor or a large ligand, or was on Mo or a silicide.", "That check is of clean faces. Among spectators only two values were checked, water's binding among O on Ru and CO's barrier to burning among O on Rh (with 0.44 of a layer, against the measured 0.5), and the mean absolute error was 0.18 eV (20% of the mean size) in rev-vdW-DF2, 0.33 (37%) in r²SCAN+rVV10, 0.18 (21%) in optB88-vdW and 0.27 (30%) in RPBE. These are too few for a pass.", "A lower arrangement may exist. A fragment that is no step's reactant has seldom had such a start.", "Of 161 random states and tops on covered faces, a search twice as long from another seed found one lower by over 0.1 eV for 29 (18%), by 1.12 eV at most, and only a higher one for 25. It found one for 1 of the 2 that had none.", "In 14 random cases with no spin in the narrower cells, VASP's r²SCAN+rVV10 gave the saddles' heights over their two ends within 0.008 eV of this program's on average (1.0% of their mean size), and 0.04 eV at worst."], "outcome": "The top is a saddle that was converged on DFT's forces, with a negative curvature along its mode. DFT relaxations from its two sides gave the structures before and after it. Those could stop at 0.05 eV/Å, so either may be a shelf and no true minimum.", "top_above_the_reactants_eV": {"covered": {"rev-vdW-DF2": 1.21, "r²SCAN+rVV10": 1.35, "optB88-vdW": 1.32, "RPBE": 1.4, "range": "0.19 eV, 14% of their mean size (0.14 eV without RPBE)"}, "clean": {"rev-vdW-DF2": 0.94, "r²SCAN+rVV10": 0.99, "optB88-vdW": 1.01, "RPBE": 1.09}}, "top_above_the_products_eV": {"covered": {"rev-vdW-DF2": 1.12, "r²SCAN+rVV10": 1.33, "optB88-vdW": 1.18, "RPBE": 1.16, "range": "0.21 eV, 18% of their mean size (0.21 eV without RPBE)"}, "clean": {"rev-vdW-DF2": 0.82, "r²SCAN+rVV10": 0.86, "optB88-vdW": 0.88, "RPBE": 0.95}}, "reaction_energy_eV": {"covered": {"rev-vdW-DF2": 0.09, "r²SCAN+rVV10": 0.02, "optB88-vdW": 0.15, "RPBE": 0.25, "range": "0.23 eV, 180% of their mean size (0.13 eV without RPBE)", "signs": "too near zero to tell"}, "clean": {"rev-vdW-DF2": 0.11, "r²SCAN+rVV10": 0.13, "optB88-vdW": 0.13, "RPBE": 0.14}}, "rise_of_the_top_from_the_clean_face_eV": {"rev-vdW-DF2": 0.65, "r²SCAN+rVV10": 0.75, "optB88-vdW": 0.62, "RPBE": 0.63, "range": "0.13 eV, 20% of their mean size (0.13 eV without RPBE)", "signs": "agree"}, "rates": {"about": "By transition-state theory, at kT/h over the highest in free energy of the top and the two sides, with no tunnelling, diffusion or count of equivalent paths. Where two fragments meet, a constant is per site, and is to be multiplied by both coverages. The adsorbate's atoms vibrate harmonically on a rigid slab, with imaginary modes and those under 50 cm⁻¹ raised to that, which understates the entropy of what is loosely bound. They leave out the layer's own vibrations and the entropy of its arrangements.", "°C": [200, 300, 400], "forward": {"rev-vdW-DF2_zero_point_change_to_the_top_eV": -0.17, "rev-vdW-DF2_prefactor_over_the_top_at_300_°C_per_s": "3.4e+12", "log10_rate_constant_per_s": {"rev-vdW-DF2": [1.4, 3.4, 4.8], "r²SCAN+rVV10": [-0.1, 2.1, 3.7], "optB88-vdW": [0.2, 2.4, 3.9], "RPBE": [-0.7, 1.7, 3.3], "range": [2.1, 1.7, 1.5], "range_without_RPBE": [1.5, 1.3, 1.1]}}, "backward": {"rev-vdW-DF2_zero_point_change_to_the_top_eV": -0.05, "rev-vdW-DF2_prefactor_over_the_top_at_300_°C_per_s": "1.1e+13", "log10_rate_constant_per_s": {"rev-vdW-DF2": [1.6, 3.6, 5.1], "r²SCAN+rVV10": [-0.7, 1.8, 3.5], "optB88-vdW": [0.9, 3.1, 4.6], "RPBE": [1.2, 3.3, 4.8], "range": [2.3, 1.8, 1.6], "range_without_RPBE": [2.3, 1.8, 1.6]}}}, "in_rev-vdW-DF2": {"apart": {"OH*": "O to 2 Rh", "H*": "H to 3 Rh", "O*": "O to 3 Rh"}, "along_the_path": {"before": {"eV_against_the_top_on_the_structures_mesh": -1.22, "parting_O1–H2_Å": 0.98, "bonded": "O to 2 Rh"}, "top": {"eV_against_the_top_on_the_structures_mesh": 0.0, "parting_O1–H2_Å": 1.53, "bonded": "O to 2 Rh; H to 1 Rh"}, "after": {"eV_against_the_top_on_the_structures_mesh": -0.74, "parting_O1–H2_Å": 3.07, "bonded": "O to 2 Rh; H to 3 Rh"}}, "at_the_top": {"bonds_to_the_slab_Å": {"O1–Rh(s)": [1.97, 1.97], "H2–Rh(s)": [1.7]}, "bader_charge_e": -0.6, "bader_charges_e": {"O1": -0.76, "H2": 0.16}, "work_function_eV": {"the_layer_alone": 5.25, "with_it": 5.56}, "wavenumbers_cm-1": "937i 262 364 522 652 1184", "to_the_nearest_spectators_Å": ["H2–C(l) 2.36", "O1–C(l) 3.73", "O1–C(l) 3.75"], "structure_Å": "O1 0.00 0.00 1.06; H2 -0.78 -1.08 0.31; Rh(s) -0.90 0.98 -0.39; Rh(s) 1.64 0.23 0.00; Rh(s) -1.22 -1.43 -1.29; C(l) 0.87 -1.03 -1.38; C(l) -1.22 2.70 -1.21; C(l) 2.93 1.71 -0.54"}}, "notes_on_the_results": {"doubts": ["OH*, with the layer, moves an atom of the slab by about 1.43 Å, so it doesn't simply lie on the face as that was cut.", "H*, with the layer, moves an atom of the slab by about 1.34 Å, so it doesn't simply lie on the face as that was cut.", "O*, with the layer, moves an atom of the slab by about 1.3 Å, so it doesn't simply lie on the face as that was cut.", "The top, with the layer, moves an atom of the slab by about 1.35 Å, so it doesn't simply lie on the face as that was cut."]}, "run_times": ["a search for a fragment's layers with the learned potential PET-MAD (90 atoms): 3,652 s on 16 vCPUs (AMD EPYC).", "anneals by molecular dynamics, and relaxations with a learned potential, and not DFT (80 atoms): 82 s on one shared H100.", "relaxations with a learned potential, and not DFT (80 atoms): 1 s on one shared H100.", "rev-vdW-DF2 relaxation of a slab in our DFT code, 5 runs (80 atoms): 64 to 132 s each on 16 vCPUs (AMD EPYC).", "rev-vdW-DF2 single point on a slab in our DFT code, with a search for lower electronic states, 3 runs (80 to 82 atoms): 30 to 706 s each on 16 vCPUs (AMD EPYC, Intel Xeon).", "a search for a fragment's poses with the learned potential PET-MAD (74 atoms): 96 s on 16 vCPUs (AMD EPYC).", "a search for a step's saddles with the learned potential PET-MAD, 2 runs (74 to 82 atoms): 775 to 1,059 s each on 16 vCPUs (AMD EPYC).", "a search for a fragment's poses among spectators with the learned potential PET-MAD (82 atoms): 362 s on 16 vCPUs (AMD EPYC).", "rev-vdW-DF2 search for a saddle and its ends in our DFT code, with the learned potential PET-MAD choosing the steps (82 atoms): 1,179 s on 16 vCPUs (AMD EPYC).", "r²SCAN+rVV10 single point on a slab in our DFT code, with a search for lower electronic states, 2 runs (80 to 82 atoms): 230 to 309 s each on 16 vCPUs (AMD EPYC).", "optB88-vdW single point on a slab in our DFT code, with a search for lower electronic states, 2 runs (80 to 82 atoms): 58 to 78 s each on 16 vCPUs (AMD EPYC, Intel Xeon).", "RPBE single point on a slab in our DFT code, with a search for lower electronic states, 2 runs (80 to 82 atoms): 40 to 69 s each on 16 vCPUs (AMD EPYC).", "rev-vdW-DF2 force constants of an adsorbate by finite differences in our DFT code (82 atoms): 262 s on 16 vCPUs (Intel Xeon)."]}